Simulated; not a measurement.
{"formula": "Cs3MnI5", "space_group": "I4/mcm", "property": "relaxed structure and formation energy", "method": {"name": "r²SCAN+U+rVV10 (U = 1.7 eV on Mn)", "program": "our DFT code", "known_error": "On oxides and halides with a U in our tests, it missed measured formation enthalpies by 0.03 eV per atom and volumes by 2% on average. Its competing phases and elements may have used one too. Put on one zero, their energies agreed within 0.13 meV per atom in nine of ten, but about one magnetic run in fifty ended in another state."}, "notes": ["A learned potential took the relaxation's first steps, and DFT finished it. No distortion of lower symmetry was looked for, except any that an order of spins or orbitals brings, so the crystal may be unstable against one.", "The values with spin–orbit coupling rest on a further run, with no atom moved and the spins started along c. All the others leave it out. In our tests on six compounds, our DFT code and VASP differed by 0.01 eV per atom on average in the coupling's effect on the formation energy.", "The hull is built from a list of measured and predicted phases of these elements, in the same method. Most of those were relaxed by a learned potential and then loosely by DFT, which in a few left the potential's cell as it was.", "The energies of the metals with a U, and of O₂, F₂ and Cl₂, each have a shift that is fitted to measured formation enthalpies.", "A label such as Cs1 counts that element's sites, in the structure's order.", "The formation energy is relative to bcc Cs, Mn's fitted energy and solid I₂.", "Our list of phases has no other structure of this formula, so none was compared.", "In our tests on five chlorides and bromides, the gap in r²SCAN with a U was up to 1.5 eV too narrow.", "With spin–orbit coupling a gap in r²SCAN+U+rVV10 is usually too narrow, so it needn't be nearer the real one than the gap without.", "r²SCAN+U+rVV10 can choose the wrong magnetic order, or give one to a crystal that really has none."], "caution": "Some of these results are doubtful; see the notes after them.", "values": {"formation_energy_eV_per_atom": -1.499, "energy_above_hull_meV_per_atom": 0, "band_gap_eV": 3.51, "gap_is_direct": true, "least_direct_gap_eV": 3.51, "density_g_per_cm3": 4.34, "volume_Å3_per_atom": 46.3, "magnetic_order": "ferromagnetic", "kind_of_order_is_decided_in_this_method": false, "net_moment_μB_per_formula_unit": 5.0, "formation_energy_with_spin_orbit_eV_per_atom": -1.485, "band_gap_with_spin_orbit_eV": 3.25, "dimensions_of_bonding": 3, "is_polar": false, "nearest_neighbours_Å": {"Mn–I": 2.7, "Cs–I": 3.76}, "neighbours": {"Cs1": "10 I at 4.14 Å", "Cs2": "8 I (2 at 3.76, 2 at 3.81 and 4 at 3.95 Å)", "Mn": "4 I at 2.70 Å [MnI₄ tetrahedron]", "I1": "6 Cs (4 at 3.81 and 2 at 4.14 Å)", "I2": "1 Mn at 2.70 Å and 5 Cs (1 at 3.76, 2 at 3.95 and 2 at 4.14 Å)"}, "lowest_mixture_of_other_formulas": [{"formula": "CsMnI3", "space_group": "P6_3/mmc", "share_of_atoms": 0.556, "formation_energy_eV_per_atom": -1.257, "structure_is_from": "the Materials Project"}, {"formula": "CsI", "space_group": "Pm-3m", "share_of_atoms": 0.444, "formation_energy_eV_per_atom": -1.802, "structure_is_from": "the Materials Project"}], "energy_above_that_mixture_meV_per_atom": 0}, "structure": {"cell": {"a": 10.031, "c": 16.565}, "sites": [["Cs", "4a", 0, 0, 0.25], ["Cs", "8h", 0.1512, 0.6512, 0], ["Mn", "4b", 0, 0.5, 0.25], ["I", "4c", 0, 0, 0], ["I", "16l", 0.1524, 0.6524, 0.3478]], "relaxed_in": "r²SCAN+U+rVV10 (U = 1.7 eV on Mn)", "before_relaxation": {"source": "a calculated one from the Materials Project", "space_group": "I4/mcm", "cell": {"a": 10.33, "c": 16.525}, "sites": [["Cs", "4a", 0, 0, 0.25], ["Cs", "8h", 0.156, 0.656, 0], ["Mn", "4b", 0, 0.5, 0.25], ["I", "4c", 0, 0, 0], ["I", "16l", 0.1479, 0.6479, 0.347]]}}, "notes_on_the_results": {"notes": ["The relaxed crystal is itself among the listed phases, one from the Materials Project, and the Materials Project or the COD lists a sample in its space group.", "The magnetic order is undecided, since the lowest states are too close to rank with confidence. The spins lie 7.1 Å or more apart and hardly couple, so they would be paramagnetic at all but the lowest temperatures.", "The gap depends on the order: in r²SCAN+U+rVV10 and on the same k-points, another state, with opposed spins and no net moment, has a gap that is 0.14 eV wider.", "Occupations of the d shells' natural orbitals, out of 1 for each spin, with U = 1.7 eV on Mn: Mn, majority 1.00 × 5 and minority 0.08 × 2, 0.07, 0.04 × 2.", "The band gap is direct, at the zone-boundary point k = (0, 0, 1). Both edges of the gap belong to the minority spin. Here k is in the reciprocal axes of the conventional cell."]}, "run_times": {"relaxation_and_ground_state": ["Our DFT code, r²SCAN+U+rVV10 single point, 3 runs (18 atoms, 16 k-points, spin-polarised): from 21 s (light settings) to 35 s on 4 vCPUs (AMD EPYC), summing to 82 s.", "Our DFT code, r²SCAN+U+rVV10 single point, 6 runs (spin-polarised, light settings): from 13 s (18 atoms, 32 k-points) to 29 s (36 atoms, 16 k-points) on 16 vCPUs (AMD EPYC), summing to 1.8 min.", "Our DFT code, r²SCAN+U+rVV10 relaxation, 3 runs (18 atoms, spin-polarised): from 24 s to 34 s (both of those: 75 k-points, 2 steps) on 16 vCPUs (AMD EPYC), summing to 88 s.", "Our DFT code, r²SCAN+U+rVV10 single point with band energies, 4 runs (18 atoms, spin-polarised): from 19 s (2×2×2 k-mesh, bands at 11 k-points) to 45 s (75 k-points, bands at 23 k-points) on 16 vCPUs (AMD EPYC), summing to 2.3 min.", "Our DFT code, r²SCAN+U+rVV10+SOC single point with band energies, 2 runs (18 atoms, 2×2×2 k-mesh): 5.6 min (bands at 11 k-points) and 16 min (with a search for the band edges over many further k-points) on 16 vCPUs (AMD EPYC).", "Together these used 7.3 vCPU-hours."]}}